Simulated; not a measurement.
{"formula": "YBO3", "space_group": "R-3c", "property": "refractive index and optical absorption", "method": {"name": "r²SCAN by independent particles, moved to HSE06's gap, without excitons, local fields, phonons or spin–orbit coupling", "program": "dft", "known_error": "In our tests on 54 crystals with direct gaps over 1.2 eV, it missed the refractive index measured below the gap by 3% on average, while Abbe numbers were about a quarter too high, and absorption near the edge was often only half the measured."}, "notes": ["The onsets share the error of HSE06's gap. In our tests on 19 crystals other than halides to which it gave over 6 eV, HSE06 missed the measured gap, mostly an edge of absorption, by 0.65 eV on average, and was usually too narrow.", "Coordinates of k are in the reciprocal axes of the conventional cell.", "The remaining notes are on the crystal's structure and ground state.", "The gap in r²SCAN is typically 20 to 30% too narrow, by our tests."], "structure": {"cell": {"a": 4.975, "c": 16.631}, "sites": [["Y", "6b", 0, 0, 0], ["B", "6a", 0, 0, 0.25], ["O", "18e", 0.277, 0, 0.25]], "relaxed_in": "r²SCAN", "starting_structure": "a calculated one from the Alexandria database"}, "values": {"refractive_index_at_long_wavelengths": 1.74, "electronic_permittivity": 3.02, "refractive_index_at_589_nm": 1.75, "refractive_index_at_589_nm_by_polarisation": {"across c": 1.77, "along c": 1.72}, "birefringence_at_long_wavelengths": 0.053, "birefringence_at_589_nm": 0.055, "abbe_number": 63, "onset_of_direct_absorption_at_1_per_μm_eV": 7.14, "onset_above_band_gap_eV": 0.09, "onset_of_direct_absorption_at_10_per_μm_eV": 8.05, "direct_absorption_at_589_nm_per_μm": 0, "efficiency_of_an_ideal_solar_cell_0.5_μm_thick_by_direct_absorption_percent": 0.0}, "ground_state": {"method": "r²SCAN", "program": "dft", "energy_above_hull_meV_per_atom": 32, "magnetic_order": "none"}, "notes_on_the_results": {"notes": ["Every transition is moved up by 1.25 eV, which makes the least direct gap 7.05 eV, as in HSE06. That is also its band gap.", "The transition across r²SCAN's least direct gap, at the zone-boundary point k = (0, 0.5, 1), is weak: its Kane energy 2|p|²/m is 0.28 eV, as a mean over polarisations (0.12 across c and 0.59 along c). The first transition at that point whose mean Kane energy is 1 eV or more lies 1.23 eV higher.", "Some polarisation reaches 1 per μm at 7.07 eV, and at 7.44 eV all of them do, a spread of 0.37 eV. By axis, it is first reached at 7.44 eV across c and 7.07 eV along c.", "Up to 14 eV, the mean ε₂, smoothed by 0.1 eV, has peaks of 5.6 at 9.1 eV and 4.9 at 11.9 eV.", "The remaining notes are on the crystal's structure and ground state.", "The crystal lies 32 meV per atom above another structure of this formula, one from the Materials Project in space group Cmcm."]}, "run_times": {"this_property": ["HSE06 single point with band energies (10 atoms, 50 k-points, bands at 2 k-points): 8 s on 16 vCPUs (AMD EPYC).", "r²SCAN single point with independent-particle optics (10 atoms, 196 k-points, 72 bands, k·p interpolation between the k-points): 22 s on 4 vCPUs (AMD EPYC).", "r²SCAN single point with independent-particle optics (10 atoms, 196 k-points, 1 k-point for the optics, 30 empty bands): 7 s on 4 vCPUs (AMD EPYC).", "Together these used 4.1 vCPU-minutes."]}}